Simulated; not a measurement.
{"formula": "ZrI2", "space_group": "P2_1/m", "property": "point defect", "of": {"defect": "F on I's site", "site": ["I", "2e", 0.1032, 0.25, 0.1092]}, "method": {"name": "HSE06 supercell at one k-point, with the atoms held where r²SCAN+rVV10 left them after a search in PBEsol, and corrected for its size", "program": "VASP 6.6.1, with our DFT code for the band gap and the permittivities, and pydefect 0.10.1 for the correction"}, "notes": ["VASP then ran HSE06 on one of the defect's structures and on the perfect cell, with the atoms held. Those are the states that were stable in r²SCAN or might become so, and the hybrid hasn't tested any other charge. The valence-band top is the perfect cell's highest level, moved by r²SCAN's step from its k-point to the true top, and the gap of 0.7 eV is HSE06's by our DFT code. These values leave out spin–orbit coupling, which hardly changes the ground state's gap.", "An electron that might trap itself beside it wasn't sought. Only the nearest neighbours are listed, so longer bonds may be left out."], "caution": "The crystal's structure or ground state is in some doubt; see the notes after the results.", "structure": {"cell": {"a": 6.863, "b": 3.75, "c": 15.07, "beta": 95.69}, "sites": [["Zr", "2e", 0.1866, 0.25, 0.497], ["Zr", "2e", 0.6877, 0.25, 0.0034], ["I", "2e", 0.1032, 0.25, 0.1092], ["I", "2e", 0.3877, 0.25, 0.8533], ["I", "2e", 0.5547, 0.25, 0.3908], ["I", "2e", 0.9494, 0.25, 0.6466]], "relaxed_in": "r²SCAN+rVV10", "starting_structure": "a measured one from the Crystallography Open Database"}, "values": {"host_band_gap_eV": 0.65, "stable_charges": [0], "transition_levels": []}, "ground_state": {"method": "r²SCAN+rVV10", "program": "our DFT code", "energy_above_hull_meV_per_atom": 0, "magnetic_order": "none"}, "notes_on_the_results": {"notes": ["Charges from +2 to −2 were calculated, in a supercell of 48 atoms whose images lie 10.2 Å apart. There, at one mean-value k-point, away from Γ, VASP relaxed 17 defect structures with PBEsol, and then, with r²SCAN+rVV10, the best at each charge that the defect held. A relaxation stops, often at its first step in the second functional, once it is predicted to gain under 4 meV more in the first or 8 meV in the second, and that gain is counted. One that runs out of steps may have up to 50 meV left. The size correction (after Kumagai and Oba) uses a static permittivity taken as 5 to 25 by axis. In our DFT code's perturbation theory with r²SCAN a polar vibration is too near zero in frequency to fix the permittivity, and that vibration is taken as real and very soft. That functional gives this crystal a direct gap of only 0.40 eV, so the permittivity is a rough one, from a coarse k-mesh that avoids the points of high symmetry. Of three sites it is on the one that is lowest at a charge of 0, by 0.27 and 0.28 eV in PBEsol. Its other charges were started only there, and on another site its levels may differ. Of the four sites that I has, only three were calculated.", "The defect is neutral at every Fermi level, with no level found in the gap. No positive state was found to be stable in the gap. No negative state was found to be stable in the gap.", "Counting from the valence-band top, the study from r²SCAN+rVV10's energies, in the same gap, has no level in the gap.", "At a charge of 0, it has 2 Zr at 2.21 Å, where I had 3 Zr at 2.99 to 3.13 Å (of which 1 Zr is now 3.34 Å away), and lies 1.0 Å off the site.", "The remaining notes are on the crystal's structure and ground state.", "In r²SCAN+rVV10, a gap as narrow as this crystal's is often half the real one, or less."], "on_the_method": {"known_error": "This sort of defect wasn't checked systematically, but donors' levels deeper than 0.1 eV were 0.3 eV from measured ones on average, and anion vacancies' 0.5 eV."}}, "run_times": {"this_property": ["Our DFT code, r²SCAN single point, 2 runs (12 atoms): 16 s (24 k-points) and 30 s (100 k-points) on 4 vCPUs (AMD EPYC).", "Our DFT code, r²SCAN single point with band energies (12 atoms, 60 k-points, bands at 126 k-points): 21 s on 16 vCPUs (AMD EPYC).", "Our DFT code, r²SCAN single point with band energies, 2 runs (12 atoms, 60 k-points): 29 s (bands at 24 k-points) and 29 s (bands at 15 k-points) on 4 vCPUs (AMD EPYC).", "Our DFT code, HSE06 single point with band energies, 3 runs (12 atoms, 40 k-points): from 3.2 min (bands at 9 k-points) to 3.4 min (bands at 8 k-points) on 32 vCPUs (AMD EPYC), summing to 9.8 min.", "Our DFT code, r²SCAN single point with band energies (12 atoms, 70 k-points, bands at 4 k-points): 17 s on 4 vCPUs (AMD EPYC).", "Our DFT code, r²SCAN DFPT permittivity and Born charges with their ground state (12 atoms, 24 k-points): 4.2 min on 16 vCPUs (AMD EPYC).", "Our DFT code, r²SCAN DFPT Γ-point phonons with their ground state (12 atoms, 24 k-points): 13 min on 16 vCPUs (AMD EPYC).", "pydefect, finite-size charge corrections, 13 runs: 2 to 3 s each on 4 vCPUs (Intel Xeon), summing to 31 s.", "Its runs, timed or not, include those on the perfect crystal, and the semilocal search for the defect's structures."]}}